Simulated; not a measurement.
{"formula": "YCu4ZnGa2", "space_group": "R-3m", "property": "plasma frequency and Fermi velocity", "method": {"name": "r²SCAN", "program": "The DFT code and BoltzTraP2 26.3.1", "known_error": "In our tests on 28 metals, its plasma frequencies missed the measured ones by 13% in the median and were mostly too high, most of all in the magnets Fe and FeSn, at 1.7 and 2.6 times the measured."}, "notes": ["BoltzTraP2 interpolated the bands from 512 irreducible k-points. The sums over the Fermi surface are at 300 K, without spin–orbit coupling. The plasma frequency is Drude's, unscreened. All electrons are taken to have one mean free path λ, which isn't calculated. Correlations that make electrons heavier are left out."], "structure": {"cell": {"a": 4.115, "c": 24.87}, "sites": [["Y", "3a", 0, 0, 0], ["Cu", "6c", 0, 0, 0.1333], ["Cu", "6c", 0, 0, 0.4043], ["Zn", "3b", 0, 0, 0.5], ["Ga", "6c", 0, 0, 0.2454]], "relaxed_in": "r²SCAN", "starting_structure": "a calculated one from the Alexandria database"}, "values": {"plasma_frequency_eV": 6.03, "rms_fermi_velocity_1e5_m_per_s": 7.47, "resistivity_times_mean_free_path_1e-16_ohm_m2": 10.8, "lowest_plasma_frequency_eV": 4.84, "highest_plasma_frequency_eV": 6.54, "resistivity_times_mean_free_path_along_best_axis_1e-16_ohm_m2": 9.58, "resistivity_times_mean_free_path_along_worst_axis_1e-16_ohm_m2": 14.4}, "ground_state": {"method": "r²SCAN", "program": "dft", "energy_above_hull_meV_per_atom": 101, "magnetic_order": "none"}, "notes_on_the_results": {"notes": ["The plasma frequency is 6.54 eV in the ab plane and 4.84 along c, with a root mean square of 6.03. On their own k-mesh, these sums have 0.38 states per eV and atom at the Fermi level.", "The resistivity times λ is 9.58 × 10⁻¹⁶ Ω m² in the ab plane and 14.4 along c, with a harmonic mean of 10.8."]}, "run_times": {"this_property": ["r²SCAN single point with band energies (8 atoms, 400 k-points, bands at 80 k-points): 10 s on 4 vCPUs (AMD EPYC).", "r²SCAN single point with band energies, 4 runs (8 atoms, 400 k-points): from 8 s to 18 s (both of those: bands at 320 k-points) on 16 vCPUs, summing to 50 s.", "BoltzTraP2, band interpolation and Boltzmann transport, 3 runs (8 atoms): from 11 s (6 bands, 512 irreducible k-points) to 16 s (6 bands, 80 irreducible k-points) on 4 vCPUs (AMD EPYC), summing to 40 s.", "Together these used 17 vCPU-minutes."]}}